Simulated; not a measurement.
{"fragment": "CHCC", "formula": "C3H", "face": "ε-TaN(10-11)", "about": "Part of a network of reactions for the thermal atomic layer deposition of TaN on itself. The slab was cut from the crystal at rev-vdW-DF2's lattice (a = 5.210, c = 2.913 Å), and is 9.2 Å thick, with its lowest 58% of atoms held and N outermost. In rev-vdW-DF2 it had the lowest surface energy of 12 endings with the film's own formula, of 4 low-index faces that aren't polar, each in its smallest cell. In rev-vdW-DF2's tests of this slab with Cl, CO and an adatom, a finer k-mesh than the energies' moved an energy of adsorption by up to 0.02 eV (0.7%), a wider cell (where the site was the same) by 0.006 eV (0.3%), and more held layers by 0.03 eV (1.1%), where the percentages are of those energies' mean size. Vibrations are taken on a rigid slab, so by the reduced mass the stretch of a bond to one of its N, other than H's, can be a quarter or more too low. The film is taken to be this form of the crystal, though it may grow in another, or be amorphous.", "method": "Plane-wave PAW DFT. rev-vdW-DF2 made the structures and vibrations, from starts that learned potentials proposed, and r²SCAN+rVV10, optB88-vdW and RPBE are single points on those structures. optB88-vdW is close kin to rev-vdW-DF2, so their agreement shows little, and RPBE has no dispersion, so it binds large fragments too weakly. A star marks what is adsorbed. Each fragment is alone in its cell on a clean face, where a film that grows is crowded and rough. Energies are electronic, with no zero-point energy unless they say so. The slab is Ta48N48, with its lowest 56 atoms held, in a cell of 1.12 nm² by 25 Å, with a dipole correction. Its k-mesh is 2×2 shifted for structures and 3×3 shifted for energies, which are extrapolated from a Gaussian smearing of 0.2 eV. Each energy had a search for lower electronic states. rev-vdW-DF2's also tested for a magnet, and the other methods have spin only where it found one. Free molecules and solids were relaxed in rev-vdW-DF2 too, in cells and meshes of their own, and each method has one cutoff for them and the slab. Atoms count as bonded within 1.22 times the sum of their covalent radii plus 0.1 Å, and hollows of different stacking aren't told apart. Wavenumbers are with the slab held still, so by the reduced mass the stretch of a bond to one of its atoms is too low, by up to about half where that atom is much the lighter.", "search": "The learned potential PET-MAD relaxed 112 starts, which were made by docking it at random sites. It then tried 64 changes to the lowest. Another learned potential relaxed 144 more starts. DFT relaxed 5 of the proposed structures.", "known_errors": ["Against 9 binding energies of H, O and small molecules on Ru, Rh and Ir, derived from measurements, the mean absolute error was 0.33 eV (29% of the mean size) in rev-vdW-DF2, 0.49 (43%) in r²SCAN+rVV10, 0.33 (29%) in optB88-vdW and 0.29 (25%) in RPBE. In rev-vdW-DF2, all of them were too strong. RPBE's error is mostly that of NH₃ and two alkanes, which it binds too weakly or not at all. In rev-vdW-DF2, 7 differences between them of over 0.2 eV (0.61 on average) were 25% off, and 100% had the right sign. So rev-vdW-DF2 missed our pass mark (0.2 eV and 25%, with differences under 50% off and 85% right in sign). Trends between faces are barely tested. No measured case had a halogen, a precursor or a large ligand, or was on Mo or a compound.", "A random 75 early fragments were searched again, about three times as hard and from another seed. In rev-vdW-DF2 that found a state over 0.1 eV lower (3% of a mean formation energy) in 6 of them, by at most 0.8 eV. The larger ones among them had had about 50 to 65 starts on PET-MAD, where later ones have 112."], "first_starts_that_became_something_else_on_PET-MAD": {"cyclo[CCCH]*": 3}, "formation_energy_eV": {"reaction": "3 CH4(g) → CHCC* + 5.5 H2(g)", "rev-vdW-DF2": 3.39, "r²SCAN+rVV10": 3.73, "optB88-vdW": 3.26, "RPBE": 4.24, "range": "0.98 eV, 27% of their mean size (0.47 eV without RPBE)", "signs": "agree"}, "in_rev-vdW-DF2": {"bonded": "C to 3 Ta; C to 2 Ta; C to 1 Ta", "bonds_to_the_slab_Å": {"C1–Ta(s)": [2.11, 2.44, 2.66], "C2–Ta(s)": [2.64, 2.71], "C3–Ta(s)": [2.23]}, "own_bonds_Å": {"C1–C2": 1.33, "C2–C3": 1.32, "C3–H4": 1.09}, "bader_charge_e": -1.39, "bader_charges_e": {"C1": -0.75, "C2": -0.47, "C3": -0.27, "H4": 0.09}, "work_function_eV": {"clean": 4.28, "with_it": 4.44}, "d_band_centre_of_the_bonded_atoms_when_clean_eV": 0.9, "largest_move_of_a_slab_atom_Å": 0.18, "wavenumbers_cm-1": "177 233 253 305 403 464 532 543 893 1164 1722 3102", "poses_and_their_eV_above_it_on_the_structures_mesh": [["C to 3 Ta; C to 2 Ta; C to 1 Ta", 0.0], ["C to 3 Ta (×2); C to 1 Ta", 0.06], ["C to 1 N and 2 Ta; C to 2 Ta (×2)", 0.25], ["C to 2 Ta (×2); C to 1 Ta", 0.35], ["C to 3 Ta (×2); C to 1 N and 1 Ta", 0.78]], "structure_Å": "C1 0.00 0.00 0.68; C2 -0.15 -1.21 1.21; C3 -0.19 -2.48 1.57; H4 -0.23 -2.86 2.59; Ta(s) 1.66 -0.79 -1.25; Ta(s) -1.80 -0.73 -0.80; Ta(s) 0.31 1.74 -0.47; Ta(s) 0.34 -3.32 -0.42"}, "run_times": ["a search for a fragment's poses with the learned potential PET-MAD (100 atoms): 724 s on 16 vCPUs (Intel Xeon).", "relaxations with a learned potential, and not DFT (100 atoms): 20 s on one shared H100.", "rev-vdW-DF2 relaxation of a slab, 6 runs (96 to 100 atoms): 72 to 322 s each on 16 vCPUs (AMD EPYC).", "rev-vdW-DF2 single point on a slab, with a search for lower electronic states, 4 runs (96 to 100 atoms): 51 to 1,028 s each on 16 vCPUs (Intel Xeon).", "r²SCAN+rVV10 single point on a slab, with a search for lower electronic states, 2 runs (96 to 100 atoms): 456 to 514 s each on 16 vCPUs (Intel Xeon).", "optB88-vdW single point on a slab, with a search for lower electronic states, 2 runs (96 to 100 atoms): 78 to 169 s each on 16 vCPUs (AMD EPYC, Intel Xeon).", "RPBE single point on a slab, with a search for lower electronic states, 2 runs (96 to 100 atoms): 89 to 153 s each on 16 vCPUs (AMD EPYC, Intel Xeon).", "rev-vdW-DF2 force constants of an adsorbate by finite differences in the DFT code (100 atoms): 815 s on 16 vCPUs (AMD EPYC)."]}